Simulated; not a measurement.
{"material": "amorphous SiO₂/largely crystalline HfO₂ with an oxide layer of 75% Sm and 25% Ti", "family": "dipole layers between amorphous silica and largely crystalline hafnia", "design": {"dopant": "Ti", "codopant": "Sm", "share": 75}, "added_cations_1e14_per_cm2": {"Sm": 5.44, "Ti": 1.81}, "method": "Learned potentials made this structure. NEP89 quenched the two films, and PET-MAD relaxed them, and then, with every mass set to 25 u, melted the middle of the stack at 5000 K, held it at 3200 K for 4.5 ps, cooled it to 1400 K in 9 ps and then to 100 K, and relaxed it. r²SCAN in our DFT code at 500 eV (PAW, Γ point, dipole correction) then relaxed it for up to 12 steps, towards 0.12 eV/Å. Atoms tagged 0 stayed where the potentials put them, and those tagged 2 moved as one body. The undoped stacks' and crystalline oxides' values were calculated beforehand in our DFT code, with the same PAW files. A threshold shift is the vacuum step of a blank, which is the same stack with a layer of HfO₂, less this stack's. The learned potential is poor for open 4f shells, so it melted Y in place of Sm, and only the DFT relaxation tells the two apart. There Sm is trivalent, with its 4f electrons held in the core, so their levels are left out of the gap.", "check_against_measurements": "This method missed its check: for six elements, differences between mean shifts were 0.32 V off, where 0.25 was allowed and predicting no change gives 0.44. That supports a large change's direction, and not its size. The other quantities are unchecked. No measured shift was compared for Sm. Measured with Ti alone, in other stacks: about +0.25 V for 1 nm of its oxide (Maeng et al., Applied Physics Letters 96, 082905, 2010).", "limits": "There is no silicon channel, gate metal or fixed charge, and the layer was put at the interface by hand. The potentials have no explicit long-range electrostatics. PET-MAD's energies favour large dipoles more than r²SCAN's do, so it probably exaggerates differences between layers. The slab's free faces can set its gap. The melt's height is fixed by an assumed volume for each oxide, which the added thickness mostly repeats.", "note": "This is one small glass. Its step scatters from glass to glass by 0.6 to 1.2 V, depending on the layer, so only the mean of many is a prediction. A state's shares are as our DFT code divides it among the atoms, and another division would give other shares.", "caution": "Some of these results are doubtful; see the notes after them.", "zero_of_the_shifts": "The blank only adds HfO₂ to HfO₂, which should shift nothing, yet its vacuum step lies 0.26 ± 0.05 V from that of the stack with no layer, for an unknown cause. So the zero of these shifts is unsure by about that much, and those from the blank were mostly more negative than the measured ones.", "threshold_shift_of_all_cells_V": {"mean": -0.375, "standard_error": 0.073, "cells": 128, "mean_from_the_stack_with_no_layer": -0.11}, "r2SCAN": {"vacuum_step_hafnia_less_silica_eV": -1.086, "slab_gap_eV": 4.091, "highest_filled_state_shares": {"O": 0.95, "Si": 0.0, "Hf": 0.01, "Sm": 0.02, "Ti": 0.02}, "lowest_empty_state_shares": {"O": 0.23, "Si": 0.0, "Hf": 0.04, "Sm": 0.01, "Ti": 0.72}, "threshold_shift_V": -0.81, "largest_force_left_eV_per_angstrom": 0.068, "dopants": {"Sm": {"effective_coordination_number": 4.93, "oxygen_bond_angstrom": 2.295, "share_of_its_oxygens_on_Si": 0.5, "share_of_its_oxygens_on_Hf": 0.42}, "Ti": {"effective_coordination_number": 3.99, "oxygen_bond_angstrom": 1.834, "share_of_its_oxygens_on_Si": 0.0, "share_of_its_oxygens_on_Hf": 0.56}}, "Si_O_Si_bridges": 43, "oxygens_on_one_Si": 10, "O_O_bonds": 0}, "structure_from_the_learned_potentials": {"cell_angstrom": [10.5, 10.5, 29.0], "elements": "O O O O Si Si O Si Si Si Si O O Si O O O O Si O O O Si O O O Si Si O Si Si Si Si O O O O Si O O O Si O Si O O O O Si O O O O O O Si Si O Si O O O O O Si O O O O Si O O Hf O O O O O O O O O O O O O O Hf O Hf O Hf O O Hf O O O O O Hf Hf O Hf O O O O O Hf O Hf Hf Hf O Hf O Hf O Hf O O O O O O Hf Hf Hf O Hf O O O Hf Hf Hf O O O O Hf Hf O Sm O Sm Sm O O Sm Sm O O O O O Ti O O Sm O O Ti O", "tags": "111001101011111101001001001001000101011101111011100000110100111010100101112111121122211222112212121121212222222112221212121211122212112121121112111111111111111111111", "positions_angstrom": [[2.274, 3.225, 10.519], [0.152, 5.073, 14.031], [3.72, 4.745, 12.226], [1.158, 9.436, 7.248], [10.282, 9.322, 8.054], [6.876, 7.089, 12.99], [6.624, 8.227, 11.854], [3.871, 9.848, 6.562], [3.004, 3.33, 11.984], [7.702, 5.45, 6.514], [4.223, 0.058, 9.381], [4.162, 6.915, 10.924], [0.824, 5.062, 11.434], [8.466, 7.694, 15.61], [7.971, 10.135, 10.878], [1.812, 3.203, 13.101], [6.388, 6.367, 6.315], [3.986, 2.076, 12.301], [8.786, 3.986, 8.907], [4.925, 8.612, 6.392], [10.396, 4.208, 9.162], [4.45, 1.598, 8.884], [5.206, 7.167, 7.075], [10.11, 0.631, 11.772], [5.641, 7.363, 8.64], [8.546, 9.056, 5.474], [3.95, 6.35, 12.466], [4.771, 2.083, 7.371], [7.656, 3.997, 5.779], [1.309, 4.406, 9.89], [1.164, 9.407, 5.636], [3.706, 4.853, 7.971], [9.131, 0.048, 5.877], [4.765, 4.93, 9.172], [3.899, 6.18, 7.035], [8.192, 3.917, 10.402], [9.299, 10.493, 7.507], [7.309, 4.714, 11.537], [5.5, 0.071, 12.298], [5.334, 6.576, 13.326], [9.624, 7.906, 7.594], [9.567, 9.758, 11.078], [2.77, 7.053, 13.339], [9.55, 1.503, 13.019], [5.623, 9.85, 9.832], [0.422, 7.996, 5.228], [3.308, 0.07, 10.708], [6.523, 5.835, 10.665], [5.263, 6.325, 9.85], [3.931, 3.467, 7.139], [6.352, 2.299, 7.238], [4.395, 0.877, 6.327], [0.125, 0.099, 5.171], [2.744, 9.601, 5.378], [7.436, 7.757, 14.329], [3.857, 0.396, 12.198], [9.46, 7.758, 5.958], [9.879, 8.49, 11.998], [7.792, 2.586, 6.585], [8.871, 6.288, 5.738], [6.51, 3.673, 12.396], [8.042, 1.284, 13.556], [7.94, 5.874, 12.594], [8.246, 1.367, 5.595], [6.46, 9.702, 11.228], [8.867, 2.793, 7.796], [2.896, 10.276, 13.286], [2.251, 5.004, 8.669], [7.91, 5.144, 8.119], [0.467, 4.1, 12.793], [3.472, 9.816, 8.15], [10.331, 9.51, 9.648], [2.104, 2.484, 18.394], [3.537, 7.758, 18.033], [1.626, 9.496, 23.826], [6.254, 7.698, 18.155], [2.232, 9.459, 16.213], [8.842, 4.456, 18.259], [5.908, 5.968, 19.942], [6.869, 5.998, 23.829], [3.356, 9.52, 20.04], [6.602, 1.478, 15.859], [1.941, 7.746, 22.01], [9.684, 9.501, 23.777], [9.681, 6.005, 23.784], [8.75, 0.635, 18.096], [1.02, 7.72, 18.175], [5.722, 0.748, 23.398], [4.471, 4.255, 21.816], [8.313, 6.001, 22.307], [8.627, 9.579, 20.184], [4.818, 7.74, 19.655], [4.471, 0.748, 21.811], [7.197, 4.25, 22.014], [7.449, 6.038, 18.508], [7.196, 0.749, 22.013], [3.379, 5.992, 20.059], [4.427, 6.008, 23.774], [8.626, 5.959, 20.237], [0.657, 2.522, 19.854], [5.725, 4.25, 23.401], [4.829, 0.736, 19.716], [7.195, 7.75, 22.016], [4.905, 4.192, 19.683], [1.944, 0.748, 22.009], [9.723, 0.75, 21.823], [9.683, 2.499, 23.778], [6.87, 9.5, 23.829], [1.942, 4.252, 22.004], [3.059, 9.497, 22.293], [4.428, 9.501, 23.766], [10.031, 0.75, 19.662], [2.121, 9.485, 18.32], [0.479, 0.748, 23.404], [9.722, 4.252, 21.824], [5.721, 7.749, 23.402], [3.65, 0.813, 17.98], [0.479, 4.249, 23.405], [8.228, 6.244, 16.39], [0.476, 7.747, 23.408], [0.665, 9.546, 19.859], [1.625, 5.994, 23.828], [5.912, 9.464, 19.936], [1.626, 2.502, 23.82], [5.934, 2.471, 19.87], [3.353, 2.474, 20.084], [7.538, 2.558, 18.252], [3.062, 6.0, 22.296], [8.311, 9.5, 22.305], [4.428, 2.5, 23.765], [10.099, 4.304, 19.782], [6.87, 2.499, 23.825], [6.348, 4.242, 18.112], [5.146, 9.352, 16.066], [8.313, 2.499, 22.304], [10.142, 7.759, 19.791], [3.06, 2.501, 22.291], [3.599, 4.135, 18.058], [8.617, 2.499, 20.024], [9.724, 7.746, 21.823], [8.746, 7.725, 18.451], [2.171, 6.073, 18.421], [7.463, 9.383, 18.483], [4.471, 7.748, 21.813], [0.446, 7.192, 13.252], [0.944, 4.36, 18.033], [8.646, 0.712, 15.708], [9.832, 4.594, 16.261], [10.441, 1.124, 14.358], [2.661, 5.897, 16.272], [2.05, 0.815, 15.022], [5.896, 2.34, 13.927], [9.759, 3.071, 12.584], [2.127, 2.792, 16.244], [1.03, 0.77, 18.053], [9.992, 7.681, 15.064], [4.726, 4.007, 15.098], [3.38, 4.178, 16.136], [8.13, 9.108, 16.394], [0.715, 5.996, 19.977], [3.606, 7.918, 15.631], [8.794, 2.772, 16.482], [6.253, 0.69, 18.163], [5.09, 0.551, 16.477], [4.18, 1.315, 15.111]]}, "structure_after_r2SCAN": {"cell_angstrom": [10.5, 10.5, 29.0], "elements": "O O O O Si Si O Si Si Si Si O O Si O O O O Si O O O Si O O O Si Si O Si Si Si Si O O O O Si O O O Si O Si O O O O Si O O O O O O Si Si O Si O O O O O Si O O O O Si O O Hf O O O O O O O O O O O O O O Hf O Hf O Hf O O Hf O O O O O Hf Hf O Hf O O O O O Hf O Hf Hf Hf O Hf O Hf O Hf O O O O O O Hf Hf Hf O Hf O O O Hf Hf Hf O O O O Hf Hf O Sm O Sm Sm O O Sm Sm O O O O O Ti O O Sm O O Ti O", "tags": "111001101011111101001001001001000101011101111011100000110100111010100101112111121122211222112212121121212222222112221212121211122212112121121112111111111111111111111", "positions_angstrom": [[2.279, 3.221, 10.509], [0.278, 5.261, 13.917], [3.882, 4.721, 12.13], [1.158, 9.436, 7.248], [10.282, 9.322, 8.054], [7.064, 7.132, 12.923], [6.762, 8.299, 11.83], [3.871, 9.848, 6.562], [3.072, 3.348, 11.942], [7.702, 5.45, 6.514], [4.247, 0.05, 9.367], [4.272, 6.926, 10.911], [0.912, 5.164, 11.343], [8.714, 7.681, 15.544], [8.017, 10.239, 10.749], [1.91, 3.368, 13.087], [6.388, 6.367, 6.315], [3.982, 2.048, 12.285], [8.786, 3.986, 8.907], [4.925, 8.612, 6.392], [10.402, 4.203, 9.151], [4.45, 1.598, 8.884], [5.206, 7.167, 7.075], [10.201, 0.807, 11.525], [5.641, 7.363, 8.64], [8.546, 9.056, 5.474], [4.14, 6.305, 12.428], [4.771, 2.083, 7.371], [7.656, 3.997, 5.779], [1.319, 4.405, 9.867], [1.164, 9.407, 5.636], [3.706, 4.853, 7.971], [9.131, 0.048, 5.877], [4.786, 4.922, 9.159], [3.899, 6.18, 7.035], [8.221, 3.872, 10.39], [9.299, 10.493, 7.507], [7.398, 4.78, 11.468], [5.601, 0.128, 12.221], [5.532, 6.582, 13.267], [9.624, 7.906, 7.594], [9.602, 9.883, 11.005], [3.003, 7.013, 13.322], [9.736, 1.597, 12.859], [5.658, 9.846, 9.78], [0.422, 7.996, 5.228], [3.354, 0.031, 10.708], [6.643, 5.884, 10.559], [5.321, 6.308, 9.82], [3.931, 3.467, 7.139], [6.352, 2.299, 7.238], [4.395, 0.877, 6.327], [0.125, 0.099, 5.171], [2.744, 9.601, 5.378], [7.645, 7.725, 14.287], [3.943, 0.374, 12.176], [9.46, 7.758, 5.958], [9.853, 8.703, 12.039], [7.792, 2.586, 6.585], [8.871, 6.288, 5.738], [6.539, 3.802, 12.32], [8.241, 1.315, 13.395], [8.101, 5.93, 12.458], [8.246, 1.367, 5.595], [6.543, 9.744, 11.15], [8.867, 2.793, 7.796], [3.092, 10.16, 13.295], [2.251, 5.004, 8.669], [7.91, 5.144, 8.119], [0.575, 4.249, 12.722], [3.472, 9.816, 8.15], [10.389, 9.485, 9.634], [2.514, 2.447, 18.336], [3.942, 7.699, 17.959], [2.113, 9.453, 23.726], [6.65, 7.653, 18.068], [2.581, 9.345, 16.165], [9.238, 4.398, 18.176], [6.359, 5.918, 19.853], [7.356, 5.955, 23.729], [3.807, 9.478, 19.943], [6.898, 1.556, 15.818], [2.428, 7.703, 21.909], [10.171, 9.458, 23.676], [10.167, 5.962, 23.684], [9.144, 0.579, 18.005], [1.423, 7.672, 18.097], [6.208, 0.705, 23.298], [4.958, 4.212, 21.716], [8.8, 5.958, 22.207], [9.09, 9.53, 20.092], [5.251, 7.688, 19.563], [4.958, 0.705, 21.711], [7.684, 4.207, 21.913], [7.867, 5.999, 18.411], [7.683, 0.706, 21.913], [3.84, 5.933, 19.97], [4.914, 5.965, 23.674], [9.084, 5.924, 20.129], [1.096, 2.46, 19.78], [6.212, 4.207, 23.301], [5.263, 0.689, 19.623], [7.682, 7.707, 21.916], [5.341, 4.152, 19.568], [2.431, 0.705, 21.909], [10.21, 0.706, 21.723], [10.17, 2.456, 23.678], [7.357, 9.457, 23.729], [2.428, 4.209, 21.904], [3.546, 9.454, 22.193], [4.915, 9.458, 23.666], [10.454, 0.705, 19.549], [2.538, 9.421, 18.246], [0.965, 0.705, 23.304], [10.209, 4.209, 21.724], [6.208, 7.706, 23.302], [4.036, 0.776, 17.905], [0.966, 4.206, 23.305], [8.585, 6.216, 16.288], [0.963, 7.704, 23.307], [1.106, 9.518, 19.753], [2.112, 5.951, 23.727], [6.35, 9.416, 19.877], [2.113, 2.458, 23.72], [6.38, 2.429, 19.749], [3.81, 2.443, 19.988], [7.951, 2.524, 18.158], [3.548, 5.956, 22.196], [8.798, 9.457, 22.205], [4.915, 2.457, 23.665], [10.524, 4.264, 19.69], [7.357, 2.456, 23.725], [6.753, 4.206, 17.998], [5.527, 9.39, 15.92], [8.8, 2.456, 22.204], [10.557, 7.723, 19.686], [3.547, 2.458, 22.191], [4.008, 4.086, 17.946], [9.066, 2.454, 19.923], [10.21, 7.703, 21.723], [9.158, 7.687, 18.345], [2.578, 6.038, 18.374], [7.862, 9.345, 18.424], [4.957, 7.705, 21.713], [0.691, 7.406, 13.146], [1.366, 4.313, 18.027], [8.918, 0.619, 15.556], [10.299, 4.529, 16.163], [10.684, 1.142, 14.121], [2.915, 5.848, 16.218], [2.248, 0.776, 15.092], [6.09, 2.325, 13.815], [9.888, 3.195, 12.526], [2.37, 2.831, 16.183], [1.442, 0.736, 17.909], [10.224, 7.887, 14.995], [4.974, 4.09, 14.953], [3.672, 4.169, 16.056], [8.323, 9.048, 16.357], [1.154, 5.966, 19.911], [4.014, 7.834, 15.471], [9.198, 2.69, 16.399], [6.643, 0.613, 18.068], [5.426, 0.551, 16.414], [4.422, 1.322, 15.102]]}, "notes_on_the_results": {"known_limit": "Where our DFT code holds a lanthanide's 4f shell in the core, it uses pslibrary's PAW files with an added f projector. That projector was set by agreement with VASP, so a repeat in VASP isn't wholly independent. "}, "run_times": ["melt and quench of 2 cells with the learned potential PET-MAD, 64 runs (165 atoms): 2,816 to 5,030 s each on 4 vCPUs (AMD EPYC, Intel Xeon).", "r²SCAN relaxation in our DFT code, 128 runs (165 atoms): 167 to 1,316 s each on 16 vCPUs (AMD EPYC, Intel Xeon).", "HSE06 single point in our DFT code, 4 runs (165 atoms): 504 to 948 s each on 16 vCPUs (AMD EPYC, Intel Xeon)."]}